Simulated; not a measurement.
{"formula": "MgZrO3", "space_group": "R-3", "property": "band gap", "method": {"name": "HSE06, without phonons or spin–orbit coupling, but for the values that name the coupling", "program": "dft"}, "notes": ["HSE06's band edges were sought on its k-mesh, at points where the ground state's bands lie at or near their edges, and where its own levels pointed to a narrower gap. So a place that symmetry doesn't fix is usually taken from those bands, and is only rough.", "Coordinates of k are in the reciprocal axes of the conventional cell."], "caution": "The crystal's structure or ground state is in some doubt; see the notes after the results.", "structure": {"cell": {"a": 5.335, "c": 14.124}, "sites": [["Mg", "6c", 0, 0, 0.1456], ["Zr", "6c", 0, 0, 0.3588], ["O", "18f", 0.0034, 0.3013, 0.251]], "relaxed_in": "r²SCAN", "starting_structure": "a calculated one from the Alexandria database"}, "values": {"band_gap_eV": 6.23, "gap_type": "indirect, but nearly direct", "valence_top_at": "near k = (0.34, −0.22, 0.77)", "conduction_bottom_at": "near k = (0.24, 0.33, 0.52)", "least_direct_gap_eV": 6.25, "least_direct_gap_at": "near k = (0.33, 0.27, 0.48)", "band_gap_with_spin_orbit_eV": 6.23}, "ground_state": {"method": "r²SCAN", "program": "dft", "energy_above_hull_meV_per_atom": 70, "band_gap_eV": 5.1, "magnetic_order": "none"}, "notes_on_the_results": {"notes": ["Spin–orbit coupling doesn't change the gap in r²SCAN on this structure, and so is taken not to change HSE06's.", "The remaining notes are on the crystal's structure and ground state.", "Another structure of this formula, one from Alexandria in space group R3c, lies 23 meV per atom below the crystal."], "on_the_method": {"known_error": "In our tests on 19 crystals other than halides to which it gave over 6 eV, HSE06 missed the measured gap, mostly an edge of absorption, by 0.65 eV on average, and was usually too narrow."}}, "run_times": {"this_property": ["HSE06 single point with band energies (10 atoms, 50 k-points, bands at 7 k-points): 11 s on 16 vCPUs (AMD EPYC).", "r²SCAN+SOC single point with band energies (10 atoms, 98 k-points, with a search for the band edges over many further k-points): 9 s on 16 vCPUs (AMD EPYC).", "Together these used 5.3 vCPU-minutes.", "Of these, the runs added for a study of the band edges with spin–orbit coupling (methods run: r²SCAN+SOC) used 2.4 vCPU-minutes.", "A calculation may also rest on runs that weren't added for it."]}}